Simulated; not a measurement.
{"formula": "Ag3RhBr2F6", "space_group": "C2/m", "property": "magnetic ordering temperature, exchange couplings and magnons", "method": {"name": "r²SCAN linear response, with a classical Monte Carlo", "program": "The DFT code and UppASD 6.0.2"}, "notes": ["These values belong to the calculated collinear order, which may well not be the real one, and another order would have others.", "The spins are turned slightly, with all the electrons free to relax, and the energy is mapped on E = −Σ J e·e over pairs of unit vectors, so a positive J favours parallel spins.", "The Curie–Weiss temperature is much rougher than an ordering temperature, and can have the wrong sign where couplings compete.", "A coupling's neighbours are the number of such pairs that an atom of its first site has, on average.", "An element's sites are numbered as they come in the structure.", "The remaining notes are on the crystal's structure and ground state.", "Without a U, r²SCAN can turn an insulating oxide or halide with moments into a metal.", "r²SCAN can give a metal moments that are too large, or that the real one lacks, and can choose the wrong order."], "caution": "Some of these results are doubtful; see the notes after them.", "structure": {"cell": {"a": 12.86, "b": 6.44, "c": 4.987, "beta": 91.95}, "sites": [["Ag", "2a", 0, 0, 0], ["Ag", "4f", 0.25, 0.25, 0.5], ["Rh", "2d", 0, 0.5, 0.5], ["Br", "4i", 0.1923, 0, 0.8658], ["F", "4i", 0.3769, 0, 0.2788], ["F", "8j", 0.0671, 0.2832, 0.2992]], "relaxed_in": "r²SCAN", "starting_structure": "a calculated one from the Alexandria database"}, "values": {"curie_temperature_K": 36, "mean_field_temperature_K": 50, "curie_weiss_temperature_K": 50, "model_keeps_the_order": true, "magnon_bandwidth_meV": 27, "mean_spins_with_what_they_induce_μB": {"Rh": 1.58}, "chief_couplings": [{"pair": "Rh–Rh", "distance_Å": 4.99, "neighbours": 2, "J_meV": 3.27}, {"pair": "Rh–Rh", "distance_Å": 6.44, "neighbours": 2, "J_meV": 0.57}, {"pair": "Rh–Rh", "distance_Å": 7.19, "neighbours": 4, "J_meV": 0.94}, {"pair": "Rh–Rh", "distance_Å": 8.15, "neighbours": 4, "J_meV": 0.14}, {"pair": "Rh–Rh", "distance_Å": 8.63, "neighbours": 4, "J_meV": 0.47}, {"pair": "Rh–Rh", "distance_Å": 11.61, "neighbours": 4, "J_meV": -0.28}, {"pair": "Rh–Rh", "distance_Å": 13.95, "neighbours": 2, "J_meV": 0.18}]}, "ground_state": {"method": "r²SCAN", "program": "dft", "energy_above_hull_meV_per_atom": 0, "magnetic_order": "ferromagnetic"}, "notes_on_the_results": {"notes": ["An oxide or a halide without a gap is often a false metal, whose couplings can be far from the real crystal's.", "In this calculation it is a metal. The moments on Ag1 (0.12 μB), Ag2 (0.12 μB) and Br (0.13 μB) count as induced, and not as spins. Induced moments are by Hirshfeld's partitioning.", "All of one atom's couplings add up to: Rh +13.1 meV. The model fades them out between 12 and 24 Å, and each sum is of the faded ones, though the chief couplings are given whole.", "In the model this order is stable against every small turn, so no spiral, canting or other order lies lower.", "The magnons are from linear spin-wave theory without anisotropy, and the stiffness D of ħω = Dq² is 83 meV Å², the geometric mean of three principal values that run from 23 to 190. That is an exchange stiffness A of 0.25 pJ/m. But the long waves depend too much on distant couplings for that to be given as a value. The higher magnons would be broadened by the electrons' spin flips.", "The response is on a k-mesh of 480 points, with a smearing of 0.1 eV.", "A metal's distant couplings converge slowly. In our test on 142 metals of up to 16 atoms, by the force theorem, a k-mesh 1.5 times as fine, with the couplings faded out by 36 Å, changed the mean-field temperature by a median 1%. It changed those stiffnesses and magnon speeds that we would give as values by a median 3%, and one in ten by over 14%, and it reversed the order's stability against small turns in 9 of the metals.", "The remaining notes are on the crystal's structure and ground state.", "The ground state leaves out spin–orbit coupling, which is strong on Rh, and can change or remove the moments, and with them the order and any gap."]}, "run_times": {"this_property": ["r²SCAN single point (12 atoms, 90 k-points, spin-polarised, light settings): 30 s on 4 vCPUs (Intel Xeon).", "r²SCAN single point with exchange couplings (12 atoms, 480 k-points, spin-polarised): 20 min on 16 vCPUs (Intel Xeon).", "UppASD, classical Heisenberg Monte Carlo temperature scan with the model's ground state and spin waves (1 spin and 141 couplings per cell, supercells of some thousands of spins): 4.7 min on 2 vCPUs (Intel Xeon).", "Together these used 5.5 vCPU-hours."]}}